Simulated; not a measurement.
{"formula": "Mg3Ti2O7", "space_group": "Cmc2_1", "property": "spontaneous polarisation and its reversal", "method": {"name": "r²SCAN, by the Berry phase along a path from a relaxed non-polar structure, at 0 K", "program": "The DFT code, with our own scripts for that structure, the path, the branch and the barrier", "known_error": "In our tests on 22 ferroelectric phases, the polarisation at 0 K was typically 28% from the one measured at finite temperature and usually too high, by half or more in all five with barriers under 5 meV per atom. At worst it was 6.6 times the measured one in SrBi₂Ta₂O₉ and 3.5 times in Sn₂P₂S₆, or 1.9 and 2.3 times other published values, which we took up only after seeing those misses. No measurement tests the barrier or the field."}, "notes": ["The polarisation by this route is the change from the reference, a non-polar structure halfway to the reversed crystal, on the one branch that the Berry phase follows over 7 points of a path from there to the crystal, which are interpolated and not relaxed. It is the charge that this route carries, and one that moves other atoms, or turns whole molecules, can give another size or the opposite sign.", "The reference was relaxed with its symmetry held, and is given with its own axes, origin and order of sites.", "The reference is the top of the path. Another route could be easier.", "The ideal field comes from the path's steepest slope of the energy against the polarisation, with the whole crystal turning over at once. Real crystals switch at far lower fields, by moving the walls between domains, if they don't break down first.", "Of three far references that were found, DFT was given only the two that a learned potential, PET-OMat, chose after relaxing each itself. No value here is the potential's.", "The remaining notes are on the crystal's structure and ground state.", "In a wide-gap oxide of Ti, V, Nb, Ta, Mo or W, the gap in r²SCAN is typically 0 to 15% below the measured edge of absorption, by our tests."], "caution": "Some of these results are doubtful; see the notes after them.", "structure": {"cell": {"a": 17.729, "b": 5.131, "c": 5.316}, "sites": [["Mg", "4a", 0, 0.2411, 0], ["Mg", "8b", 0.1945, 0.2566, 0.1171], ["Ti", "8b", 0.1061, 0.2579, 0.5587], ["O", "4a", 0, 0.1358, 0.6073], ["O", "8b", 0.0798, 0.422, 0.2179], ["O", "8b", 0.1324, 0.0626, 0.8476], ["O", "8b", 0.2062, 0.3721, 0.4913]], "relaxed_in": "r²SCAN", "starting_structure": "a calculated one from the Alexandria database"}, "values": {"spontaneous_polarisation_μC_per_cm2": null, "switching_barrier_upper_bound_meV_per_atom": 73.2, "polar_well_depth_upper_bound_meV_per_atom": 53.6, "ideal_switching_field_upper_bound_MV_per_cm": 48.1, "polarisation_by_this_route_μC_per_cm2": 40.7, "its_components_along_the_axes_μC_per_cm2": {"c": 40.7}, "quanta_between_branches_μC_per_cm2": {"c": 35.2}, "shifts_along_the_polarisation_Å": {"Mg1": -0.17, "Mg2": 0.46, "Ti": 0.14, "O1": 0.4, "O2": -0.34, "O3": 0.35, "O4": -0.21}, "reference_band_gap_eV": 2.24, "reference_energy_above_the_crystal_meV_per_atom": 73.2, "reference_structure": {"space_group": "Cmcm", "cell": {"a": 18.002, "b": 5.131, "c": 5.415}, "sites": [["Mg", "4c", 0, 0.2038, 0.25], ["Mg", "8g", 0.1965, 0.2719, 0.25], ["Ti", "8g", 0.1035, 0.7496, 0.25], ["O", "4c", 0, 0.597, 0.25], ["O", "8e", 0.0715, 0, 0], ["O", "8e", 0.3617, 0, 0], ["O", "8g", 0.201, 0.891, 0.25]]}}, "ground_state": {"method": "r²SCAN", "program": "dft", "energy_above_hull_meV_per_atom": 72, "magnetic_order": "none"}, "notes_on_the_results": {"notes": ["The polarisation is given as this route's and not as the crystal's, since another route gives a different one, and might be the easier if the paths were relaxed.", "The shifts of the crystal's sites run from the reference to the crystal, and are measured from the mean of the O atoms. The largest shift in any direction is 0.54 Å, of O.", "The path has a gap at every point that was calculated.", "Another reference, in space group Cmcm, lies 163 meV per atom above the crystal. Its unrelaxed path's barrier is 163 meV per atom. By that route the polarisation would be 29.7 μC/cm² along −c, since other atoms end in other places, and so more or less charge is carried across the crystal.", "Another reference, in space group Cmce, lies 177 meV per atom above the crystal. Its unrelaxed path's barrier is 177 meV per atom. It gives the same polarisation.", "Another reference, in space group C2/c, lies 53.6 meV per atom above the crystal, so the polar well is at most that deep. Its unrelaxed path's barrier is 209 meV per atom. By that route the polarisation would be 65.0 μC/cm² along −c, since other atoms end in other places, and so more or less charge is carried across the crystal.", "Another reference, in space group P-1, lies 133 meV per atom above the crystal. Its unrelaxed path's barrier is 217 meV per atom. By that route the polarisation would be 5.5 μC/cm² along +c, since other atoms end in other places, and so more or less charge is carried across the crystal.", "The search went on to far references, which take a large shear, or a shift of over 1.2 Å for some atom or 0.56 Å as a root mean square. Their paths' values are printed only for comparison, since a real crystal may well not switch by so long a route.", "A far one, in space group C2/c, lies 263 meV per atom above the crystal. Its unrelaxed path's barrier is 340 meV per atom, and it carries 111 μC/cm².", "A far one, in space group C2/c, lies 379 meV per atom above the crystal. Its unrelaxed path's barrier is 422 meV per atom, and it carries 29.7 μC/cm²."]}, "run_times": {"this_property": ["r²SCAN relaxation, 10 runs (24 atoms): from 9 s (36 k-points, 8 steps) to 20 s (36 k-points, 13 steps) on 16 vCPUs, summing to 2.2 min.", "r²SCAN single point, 7 runs (24 atoms): from 7 s (189 k-points) to 16 s (168 k-points) on 16 vCPUs (AMD EPYC), summing to 76 s.", "r²SCAN single point with band energies, 11 runs (24 atoms): from 6 s (36 k-points, bands at 38 k-points) to 20 s (96 k-points, bands at 136 k-points) on 16 vCPUs (AMD EPYC), summing to 2.1 min.", "r²SCAN single point with band energies, 4 runs (24 atoms, 36 k-points): from 14 s (bands at 16 k-points) to 22 s (bands at 8 k-points) on 4 vCPUs (AMD EPYC), summing to 68 s.", "r²SCAN single point with Berry-phase polarisation, 33 runs (24 atoms): from 32 s (5×5×5 k-mesh) to 86 s (180 k-points) on 16 vCPUs (AMD EPYC), summing to 30 min.", "r²SCAN single point with Berry-phase polarisation, 20 runs (24 atoms, 5×5×5 k-mesh): 67 s to 1.7 min each on 4 vCPUs (AMD EPYC), summing to 30 min.", "The learned potential PET-OMat, screening of polarisation-switching paths (24 atoms, 3 paths): 23 s on 4 vCPUs (Intel Xeon).", "Together these used 12 vCPU-hours."]}}